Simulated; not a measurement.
{"material": "amorphous SiO₂/largely crystalline HfO₂ with an oxide layer of 50% In and 50% Sn", "family": "dipole layers between amorphous silica and largely crystalline hafnia", "design": {"dopant": "Sn", "codopant": "In", "share": 50}, "added_cations_1e14_per_cm2": {"In": 3.63, "Sn": 3.63}, "method": "Learned potentials made this structure. NEP89 quenched the two films, and PET-MAD relaxed them, and then, with every mass set to 25 u, melted the middle of the stack at 5000 K, held it at 3200 K for 4.5 ps, cooled it to 1400 K in 9 ps and then to 100 K, and relaxed it. r²SCAN at 500 eV (PAW, Γ point, dipole correction) then relaxed it for up to 12 steps, towards 0.12 eV/Å. Atoms tagged 0 stayed where the potentials put them, and those tagged 2 moved as one body. The undoped stacks' and crystalline oxides' values were calculated beforehand in the DFT code, with the same PAW files. A threshold shift is the vacuum step of a blank, which is the same stack with a layer of HfO₂, less this stack's.", "check_against_measurements": "This method missed its check: for six elements, differences between mean shifts were 0.32 V off, where 0.25 was allowed and predicting no change gives 0.44. That supports a large change's direction, and not its size. The other quantities are unchecked. No measured shift was compared for In. No measured shift was compared for Sn.", "limits": "There is no silicon channel, gate metal or fixed charge, and the layer was put at the interface by hand. The potentials have no explicit long-range electrostatics. PET-MAD's energies favour large dipoles more than r²SCAN's do, so it probably exaggerates differences between layers. The slab's free faces can set its gap. The melt's height is fixed by an assumed volume for each oxide, which the added thickness mostly repeats.", "note": "This is one small glass. Its step scatters from glass to glass by 0.6 to 1.2 V, depending on the layer, so only the mean of many is a prediction. A state's shares are as the DFT code divides it among the atoms, and another division would give other shares.", "zero_of_the_shifts": "The blank only adds HfO₂ to HfO₂, which should shift nothing, yet its vacuum step lies 0.26 ± 0.05 V from that of the stack with no layer, for an unknown cause. So the zero of these shifts is unsure by about that much, and those from the blank were mostly more negative than the measured ones. This layer's mean shift is negative from the blank and positive from the stack with no layer, so the calculation doesn't show which way it moves a threshold.", "threshold_shift_of_all_cells_V": {"mean": -0.106, "standard_error": 0.069, "cells": 125, "mean_from_the_stack_with_no_layer": 0.149}, "r2SCAN": {"vacuum_step_hafnia_less_silica_eV": -0.746, "slab_gap_eV": 2.393, "highest_filled_state_shares": {"O": 0.95, "Si": 0.0, "Hf": 0.05, "In": 0.0, "Sn": 0.0}, "lowest_empty_state_shares": {"O": 0.55, "Si": 0.02, "Hf": 0.02, "In": 0.27, "Sn": 0.14}, "threshold_shift_V": -0.899, "largest_force_left_eV_per_angstrom": 0.281, "dopants": {"In": {"effective_coordination_number": 3.55, "oxygen_bond_angstrom": 2.063, "share_of_its_oxygens_on_Si": 0.23, "share_of_its_oxygens_on_Hf": 0.31}, "Sn": {"effective_coordination_number": 4.39, "oxygen_bond_angstrom": 2.007, "share_of_its_oxygens_on_Si": 0.25, "share_of_its_oxygens_on_Hf": 0.38}}, "Si_O_Si_bridges": 45, "oxygens_on_one_Si": 6, "O_O_bonds": 0}, "structure_from_the_learned_potentials": {"cell_angstrom": [10.5, 10.5, 29.0], "elements": "O Si Si O O Si Si O O Si O O Si O O O O O Si O O O O O O O O O Si O O Si O O O Si Si O O O Si O O O Si O O Si O O Si Si Si O Si O O O O Si O O Si Si Si O Si Si O O O O O O Hf O Hf Hf O O O O Hf Hf O Hf O O O O O O Hf Hf O O Hf Hf O O Hf O O Hf Hf O O O O Hf Hf O O Hf O O Hf O O O O O Hf O O Hf O Hf O Hf O O O O Hf O O O Hf O O O O Hf In O In O In Sn Sn O In O O Sn O O O O O O O O Sn O", "tags": "0111010000010110100011110101010100000000111101111010001110010101110110011122112221212211122212112211221222211112112111221212121112222212112211211111111111111111111111", "positions_angstrom": [[0.079, 10.281, 7.545], [6.801, 1.78, 12.919], [8.026, 5.613, 10.323], [1.109, 3.675, 9.723], [1.404, 2.57, 7.342], [6.811, 3.329, 8.959], [5.028, 10.358, 6.91], [2.867, 2.865, 5.231], [10.083, 4.404, 7.565], [9.795, 4.608, 5.954], [2.537, 8.238, 8.314], [5.474, 2.66, 9.515], [1.362, 2.436, 5.72], [9.038, 9.023, 11.597], [3.99, 10.21, 10.864], [9.0, 10.304, 5.386], [7.695, 7.168, 10.245], [5.268, 10.115, 8.489], [1.043, 3.939, 8.141], [8.203, 4.44, 5.602], [8.612, 9.18, 8.996], [5.263, 5.492, 11.737], [9.568, 5.217, 10.109], [0.642, 9.071, 9.992], [4.459, 1.349, 6.606], [9.914, 2.973, 11.579], [0.972, 0.906, 5.33], [4.812, 7.818, 10.087], [0.024, 10.211, 5.908], [0.96, 5.099, 11.979], [4.045, 9.175, 6.377], [6.479, 4.767, 12.629], [6.815, 3.069, 7.386], [0.403, 8.743, 5.387], [2.076, 5.134, 7.747], [9.358, 0.05, 8.598], [3.682, 5.298, 7.968], [0.218, 3.483, 5.193], [10.279, 6.094, 5.504], [7.656, 1.917, 5.267], [4.324, 6.483, 10.803], [0.74, 7.794, 12.277], [7.824, 5.151, 11.871], [6.087, 3.198, 12.309], [0.621, 7.326, 6.127], [3.963, 5.34, 9.62], [7.53, 2.268, 14.233], [5.123, 9.469, 10.001], [6.6, 9.528, 10.667], [2.228, 7.192, 5.916], [0.165, 9.177, 11.59], [4.264, 2.882, 6.078], [7.805, 0.562, 6.132], [8.265, 0.832, 7.677], [8.931, 1.938, 10.808], [6.953, 4.933, 9.304], [8.108, 2.753, 9.703], [6.435, 10.212, 6.127], [4.238, 3.925, 7.335], [1.492, 6.579, 11.577], [4.31, 6.599, 7.215], [1.334, 6.629, 9.962], [3.308, 7.849, 6.925], [0.117, 4.245, 10.888], [1.106, 7.895, 8.976], [9.764, 0.876, 9.92], [7.058, 3.302, 5.815], [7.985, 8.738, 10.414], [3.096, 6.695, 11.827], [5.545, 3.432, 5.198], [0.199, 7.421, 7.711], [7.924, 1.275, 11.861], [6.946, 0.354, 19.917], [7.528, 9.049, 18.291], [4.206, 3.758, 22.281], [0.324, 3.761, 23.755], [5.977, 9.034, 19.705], [3.278, 7.558, 18.348], [5.621, 5.513, 21.798], [3.092, 5.508, 21.993], [2.766, 0.256, 23.804], [5.581, 6.743, 15.914], [6.869, 2.007, 23.381], [0.63, 5.37, 19.656], [8.343, 5.508, 21.993], [6.87, 9.006, 23.382], [10.22, 8.287, 17.877], [2.073, 9.216, 18.155], [4.591, 9.147, 18.222], [8.015, 7.256, 23.805], [5.575, 3.761, 23.753], [5.618, 2.011, 21.796], [3.136, 3.637, 18.397], [1.621, 9.005, 23.383], [6.953, 3.865, 19.951], [8.431, 3.984, 16.335], [1.62, 5.507, 23.384], [4.207, 7.258, 22.282], [9.587, 5.488, 18.394], [9.722, 7.368, 20.175], [1.62, 2.007, 23.381], [0.324, 0.26, 23.755], [1.959, 1.905, 18.07], [9.457, 3.758, 22.281], [9.456, 7.259, 22.282], [0.324, 7.262, 23.757], [0.37, 2.011, 21.798], [0.208, 2.193, 15.114], [9.752, 0.136, 19.872], [8.48, 7.236, 18.468], [5.713, 5.554, 19.655], [3.093, 9.007, 21.993], [4.45, 3.792, 20.092], [8.406, 3.809, 18.541], [8.016, 0.256, 23.804], [2.448, 7.136, 16.517], [8.343, 0.421, 18.356], [9.733, 3.692, 20.169], [2.765, 7.254, 23.806], [3.092, 2.009, 21.992], [6.965, 7.193, 19.896], [8.342, 9.008, 21.993], [3.218, 0.331, 18.633], [2.766, 3.757, 23.807], [1.465, 4.769, 17.858], [9.456, 0.258, 22.28], [1.806, 3.66, 20.01], [5.838, 2.081, 19.681], [4.473, 0.299, 20.201], [4.205, 0.258, 22.28], [5.574, 0.262, 23.754], [0.371, 5.512, 21.799], [8.342, 2.009, 21.991], [5.574, 7.261, 23.757], [0.636, 8.948, 19.629], [0.37, 9.011, 21.797], [1.77, 7.119, 19.637], [1.757, 0.285, 20.05], [6.871, 5.507, 23.383], [5.621, 9.011, 21.798], [4.475, 7.299, 20.119], [9.719, 2.185, 18.099], [8.016, 3.757, 23.806], [0.605, 1.987, 19.64], [1.072, 3.986, 15.909], [5.615, 0.743, 13.068], [3.889, 5.715, 15.929], [0.691, 10.484, 12.325], [4.303, 3.399, 10.897], [7.278, 5.698, 15.895], [8.781, 2.123, 15.713], [0.183, 8.972, 14.958], [0.908, 0.232, 14.401], [3.059, 2.456, 12.067], [4.459, 1.995, 18.204], [3.702, 0.659, 12.588], [6.527, 5.026, 14.167], [3.168, 3.837, 16.1], [0.432, 5.715, 15.085], [7.202, 2.117, 18.109], [7.061, 5.505, 17.98], [8.585, 0.333, 16.368], [8.654, 7.037, 16.309], [4.174, 5.559, 18.187], [0.308, 7.422, 16.068], [2.932, 0.198, 14.273]]}, "structure_after_r2SCAN": {"cell_angstrom": [10.5, 10.5, 29.0], "elements": "O Si Si O O Si Si O O Si O O Si O O O O O Si O O O O O O O O O Si O O Si O O O Si Si O O O Si O O O Si O O Si O O Si Si Si O Si O O O O Si O O Si Si Si O Si Si O O O O O O Hf O Hf Hf O O O O Hf Hf O Hf O O O O O O Hf Hf O O Hf Hf O O Hf O O Hf Hf O O O O Hf Hf O O Hf O O Hf O O O O O Hf O O Hf O Hf O Hf O O O O Hf O O O Hf O O O O Hf In O In O In Sn Sn O In O O Sn O O O O O O O O Sn O", "tags": "0111010000010110100011110101010100000000111101111010001110010101110110011122112221212211122212112211221222211112112111221212121112222212112211211111111111111111111111", "positions_angstrom": [[0.079, 10.281, 7.545], [6.516, 1.814, 12.863], [8.118, 5.632, 10.266], [1.123, 3.653, 9.712], [1.404, 2.57, 7.342], [6.918, 3.48, 8.922], [5.028, 10.358, 6.91], [2.867, 2.865, 5.231], [10.083, 4.404, 7.565], [9.795, 4.608, 5.954], [2.537, 8.238, 8.314], [5.641, 2.85, 9.632], [1.362, 2.436, 5.72], [9.092, 9.195, 11.629], [3.854, 10.06, 10.805], [9.0, 10.304, 5.386], [7.831, 7.19, 10.467], [5.268, 10.115, 8.489], [1.043, 3.939, 8.141], [8.203, 4.44, 5.602], [8.613, 9.177, 9.029], [5.377, 5.69, 11.754], [9.684, 5.283, 10.143], [0.645, 9.059, 9.976], [4.459, 1.349, 6.606], [9.936, 2.958, 11.578], [0.972, 0.906, 5.33], [4.863, 7.797, 9.982], [0.024, 10.211, 5.908], [1.067, 5.065, 11.974], [4.045, 9.175, 6.377], [6.52, 4.846, 12.594], [6.815, 3.069, 7.386], [0.403, 8.743, 5.387], [2.076, 5.134, 7.747], [9.358, 0.05, 8.598], [3.682, 5.298, 7.968], [0.218, 3.483, 5.193], [10.279, 6.094, 5.504], [7.656, 1.917, 5.267], [4.377, 6.506, 10.776], [0.712, 7.738, 12.246], [7.784, 4.82, 11.615], [5.822, 3.34, 12.515], [0.621, 7.326, 6.127], [3.991, 5.332, 9.621], [7.187, 2.0, 14.282], [5.106, 9.446, 9.994], [6.583, 9.523, 10.691], [2.228, 7.192, 5.916], [0.225, 9.159, 11.575], [4.264, 2.882, 6.078], [7.805, 0.562, 6.132], [8.265, 0.832, 7.677], [8.864, 2.03, 10.777], [7.13, 5.104, 9.077], [8.267, 2.898, 9.567], [6.435, 10.212, 6.127], [4.238, 3.925, 7.335], [1.542, 6.559, 11.55], [4.31, 6.599, 7.215], [1.382, 6.622, 9.942], [3.308, 7.849, 6.925], [0.169, 4.226, 10.905], [1.117, 7.878, 8.97], [9.677, 0.874, 9.956], [7.058, 3.302, 5.815], [8.009, 8.788, 10.482], [3.135, 6.747, 11.787], [5.545, 3.432, 5.198], [0.199, 7.421, 7.711], [7.701, 1.523, 11.765], [6.211, 0.206, 20.072], [6.789, 8.908, 18.43], [3.465, 3.62, 22.431], [-0.417, 3.623, 23.905], [5.252, 8.881, 19.858], [2.54, 7.416, 18.545], [4.88, 5.375, 21.948], [2.351, 5.37, 22.143], [2.025, 0.119, 23.953], [4.966, 6.061, 15.499], [6.128, 1.869, 23.531], [-0.114, 5.247, 19.827], [7.602, 5.371, 22.143], [6.129, 8.869, 23.531], [9.514, 8.198, 18.006], [1.353, 9.075, 18.337], [3.874, 8.985, 18.372], [7.274, 7.119, 23.955], [4.834, 3.623, 23.903], [4.878, 1.873, 21.946], [2.397, 3.488, 18.544], [0.88, 8.868, 23.532], [6.228, 3.75, 20.069], [7.902, 3.753, 16.458], [0.879, 5.369, 23.533], [3.466, 7.121, 22.432], [8.86, 5.343, 18.558], [8.979, 7.252, 20.3], [0.879, 1.87, 23.531], [-0.416, 0.123, 23.904], [1.232, 1.769, 18.246], [8.716, 3.62, 22.431], [8.716, 7.122, 22.431], [-0.417, 7.125, 23.907], [-0.371, 1.874, 21.947], [-0.284, 2.027, 15.27], [9.015, 0.01, 20.032], [7.772, 7.104, 18.565], [5.007, 5.41, 19.785], [2.352, 8.869, 22.143], [3.714, 3.668, 20.221], [7.693, 3.652, 18.667], [7.275, 0.119, 23.954], [1.828, 7.063, 16.649], [7.604, 0.265, 18.525], [8.991, 3.525, 20.299], [2.024, 7.117, 23.956], [2.351, 1.872, 22.142], [6.242, 7.026, 19.99], [7.601, 8.871, 22.143], [2.492, 0.19, 18.804], [2.025, 3.619, 23.956], [0.76, 4.715, 18.026], [8.715, 0.121, 22.43], [1.063, 3.534, 20.153], [5.108, 1.945, 19.835], [3.746, 0.154, 20.351], [3.464, 0.121, 22.43], [4.833, 0.124, 23.904], [-0.37, 5.375, 21.948], [7.601, 1.871, 22.141], [4.833, 7.124, 23.906], [-0.093, 8.819, 19.802], [-0.37, 8.874, 21.947], [1.027, 6.99, 19.819], [1.028, 0.15, 20.219], [6.13, 5.369, 23.532], [4.88, 8.873, 21.948], [3.75, 7.153, 20.271], [9.014, 2.012, 18.211], [7.275, 3.619, 23.955], [-0.124, 1.845, 19.804], [0.311, 3.954, 16.089], [5.269, 0.846, 12.723], [3.159, 5.539, 16.094], [0.956, 10.38, 12.338], [4.252, 3.307, 10.921], [6.787, 5.468, 15.937], [8.301, 1.861, 15.87], [-0.172, 9.033, 15.106], [0.761, 0.194, 14.532], [2.784, 2.356, 11.779], [3.734, 1.85, 18.361], [3.284, 0.561, 12.447], [7.073, 5.253, 14.001], [2.391, 3.669, 16.308], [-0.167, 5.718, 15.214], [6.482, 1.969, 18.285], [6.375, 5.348, 18.014], [7.866, 0.134, 16.536], [8.024, 6.928, 16.437], [3.501, 5.454, 18.289], [-0.324, 7.427, 16.195], [2.768, 0.417, 14.32]]}, "run_times": ["melt and quench of 2 cells with the learned potential PET-MAD, 64 runs (166 atoms): 2,500 to 6,075 s each on 4 vCPUs (AMD EPYC, Intel Xeon).", "r²SCAN relaxation, 127 runs (166 atoms): 131 to 1,155 s each on 16 vCPUs (AMD EPYC, Intel Xeon).", "HSE06 single point, 4 runs (166 atoms): 437 to 1,219 s each on 16 vCPUs (AMD EPYC, Intel Xeon)."]}